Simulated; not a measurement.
{"formula": "FeS2", "space_group": "Pa-3", "property": "relaxed structure and ground state", "method": {"name": "r²SCAN+rVV10", "program": "dft", "in_general": "The crystal is relaxed with density functional theory in a plane-wave PAW code, using r²SCAN+rVV10, with spin. That is r²SCAN, a meta-GGA functional, with the nonlocal rVV10 term for dispersion forces. DFT starts from a learned potential's guess (PET-MAD or PET-OMat) where that lies near the starting structure, and from the starting structure too where the guess goes far. A few collinear magnetic orders are tried wherever a moment survives, and the relaxation keeps the starting symmetry unless such an order lowers it. All this is at 0 K, for perfectly ordered crystals, without zero-point energy, spin–orbit coupling or a Hubbard U."}, "values": {"volume_Å3_per_atom": 13.02, "density_g_per_cm3": 5.1, "formation_energy_eV_per_atom": -0.564, "cohesive_energy_eV_per_atom": 4.26, "band_gap_eV": 0.86, "least_direct_gap_eV": 0.94, "magnetic_order": "none"}, "structure": {"cell": {"a": 5.386}, "sites": [["Fe", "4a", 0, 0, 0], ["S", "8c", 0.3847, 0.3847, 0.3847]], "relaxed_in": "r²SCAN+rVV10", "starting_structure": "a measured one from the Crystallography Open Database", "before_relaxation": {"space_group": "Pa-3", "cell": {"a": 5.418}, "sites": [["Fe", "4a", 0, 0, 0], ["S", "8c", 0.3848, 0.3848, 0.3848]]}}, "measured": ["Measured at 295 K: a = 5.418 Å (Zuñiga-Puelles et al., Dalton Transactions, 2019; COD 7700358). The relaxed volume is 1.8% smaller. In the measured cell, the relaxed fractional coordinates put every atom within 0.01 Å of its measured place."], "notes_on_the_results": {"notes": ["Relaxed FeS₂: space group Pa-3, 12 atoms in the primitive cell, 13.02 Å³ per atom, 5.10 g/cm³", "Neighbours: Fe has 6 S at 2.25 Å [FeS₆ octahedron, angles 86 to 94°]. S has 1 S at 2.15 Å and 3 Fe at 2.25 Å. The shortest Fe–Fe distance is 3.81 Å.", "Formation energy: −0.564 eV per atom, from ferromagnetic bcc Fe (space group Im-3m) and orthorhombic S₈ (space group Fddd).", "Cohesive energy: 4.26 eV per atom, from free atoms. The elements' own are Fe 4.92, S 3.08. The calculated values leave out spin–orbit coupling, which lowers the cohesive energy of this crystal by 0.04 eV per atom, to 4.22. That estimate has only the changes in the elements' own cohesive energies.", "Magnetism: no moments. No lower state came from starting with parallel or opposed spins.", "Band gap (r²SCAN+rVV10): 0.86 eV, indirect, from a point near k = (0.45, 0, 0) to Γ. The least direct gap is 0.94 eV, at Γ. Here k is in the reciprocal axes of the conventional cell."]}, "run_times": {"this_calculation": ["r²SCAN+rVV10 single point, 7 runs (12 atoms): from 4 s (5×5×5 k-mesh, light settings) to 75 s (5×5×5 k-mesh, spin-polarised, light settings) on 4 vCPUs (Intel Xeon), summing to 2.8 min.", "r²SCAN+rVV10 single point, 4 runs (spin-polarised, light settings): from 23 s to 1.8 min (both of those: 24 atoms, 128 k-points) on 16 vCPUs (Intel Xeon), summing to 4.1 min.", "r²SCAN+rVV10 relaxation (12 atoms, 128 k-points, 5 steps): 24 s on 4 vCPUs (Intel Xeon).", "r²SCAN+rVV10 relaxation, 2 runs (24 atoms, 5×5×5 k-mesh, spin-polarised, 8 steps): 2.3 to 2.4 min each on 16 vCPUs (Intel Xeon).", "r²SCAN+rVV10 single point with band energies, 3 runs (12 atoms, 128 k-points): from 12 s (bands at 13 k-points) to 24 s (bands at 59 k-points) on 4 vCPUs (Intel Xeon), summing to 53 s.", "Together these used 2.6 vCPU-hours."]}}